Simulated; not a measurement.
{"formula": "Y6ZnSi2S14", "space_group": "P3", "property": "band gap", "method": {"name": "HSE06, without phonons or spin–orbit coupling, but for the values that name the coupling", "program": "dft", "known_error": "In our tests on 150 semiconductors to which it gave 1 to 4 eV, HSE06 missed the measured gap by 0.3 eV on average, and was up to about 1 eV too narrow in ionic ones."}, "notes": ["HSE06's band edges were sought on its k-mesh, at points where the ground state's bands lie at or near their edges, and where its own levels pointed to a narrower gap. So a place that symmetry doesn't fix is usually taken from those bands, and is only rough.", "Coordinates of k are in the reciprocal axes of the conventional cell."], "structure": {"cell": {"a": 9.836, "c": 5.692}, "sites": [["Y", "3d", 0.1312, 0.3576, 0], ["Y", "3d", 0.3572, 0.2266, 0.5037], ["Zn", "1a", 0, 0, 0.2734], ["Si", "1b", "1/3", "2/3", 0.4114], ["Si", "1c", "2/3", "1/3", 0.9192], ["S", "1b", "1/3", "2/3", 0.7804], ["S", "1c", "2/3", "1/3", 0.2875], ["S", "3d", 0.092, 0.2501, 0.5287], ["S", "3d", 0.1059, 0.5828, 0.2637], ["S", "3d", 0.2481, 0.1545, 0.0473], ["S", "3d", 0.5231, 0.1061, 0.7703]], "relaxed_in": "r²SCAN", "starting_structure": "a calculated one from the Materials Project"}, "values": {"band_gap_eV": 3.1, "gap_type": "indirect", "valence_top_at": "M", "conduction_bottom_at": "near k = (0.33, 0.33, 0.01)", "least_direct_gap_eV": 3.18, "least_direct_gap_at": "near k = (0.39, 0.2, 0.01)", "band_gap_with_spin_orbit_eV": 3.09}, "ground_state": {"method": "r²SCAN", "program": "dft", "energy_above_hull_meV_per_atom": 8, "band_gap_eV": 2.51, "magnetic_order": "none"}, "notes_on_the_results": {"notes": ["At their nearest, the two edges' k-points lie 0.21 Å⁻¹ apart.", "The gap with spin–orbit coupling is HSE06's, less the 0.01 eV that the coupling takes from the gap in r²SCAN on this structure."]}, "run_times": {"this_property": ["HSE06 single point with band energies (23 atoms, 24 k-points, bands at 4 k-points): 92 s on 16 vCPUs (AMD EPYC).", "r²SCAN+SOC single point with band energies (23 atoms, 24 k-points, with a search for the band edges over many further k-points): 1.7 min on 16 vCPUs (AMD EPYC).", "Together these used 52 vCPU-minutes.", "Of these, the runs added for a study of the band edges with spin–orbit coupling (methods run: r²SCAN+SOC) used 27 vCPU-minutes.", "A calculation may also rest on runs that weren't added for it."]}}